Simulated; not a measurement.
{"material": "amorphous Sc₀.₉B₀.₁O₁.₅ on GaN", "family": "amorphous insulators on GaN and silicon carbide", "design": {"channel": "GaN", "host": "Sc", "guest": "B", "share": 0.1, "nitrogen": 0}, "what": "one periodic stack of amorphous Sc₀.₉B₀.₁O₁.₅ and GaN(0001), with two interfaces", "formula": "Ga120Sc41B5H18N120O78", "method": "Quenched from the melt with the learned potential PET-MAD, and partly relaxed in r²SCAN with the channel's inner planes held. The barriers use this stack's line-up, HSE06 edges for the channel, and dielectric-dependent PBE0 edges for the vibrating glass. The channel is two mirrored halves, whose backs are capped with hydrogen and face each other across a gap.", "check_against_measurements": {"summary": "Barriers for holes were compared with 18 photoemission values from three groups, mostly of simple oxides on GaN. A change of insulator within one group's values was 0.63 eV off, against 1.03 eV for predicting no change, but among the metal oxides alone it was hardly better than predicting no change. Barriers for electrons failed the same check (1.6 eV off, no better than no change), and oxynitrides, the interface's own dipole and the other properties are unchecked.", "properties": {"barrier for holes": {"bar": "missed, with an error in a change of 0.63 eV, where 0.5 was allowed and predicting no change gives 1.03", "least_change_taken_as_resolved": "0.65 eV"}}, "failed": {"barrier for electrons": "an error in a change of 1.63 eV, against a bar of 0.50 and 1.60 for predicting no change"}}, "known_limit": "Against 12 measured cases on GaN and SiC, ten of this method's conduction edges were within about 0.8 eV, as often high as low. MgO's was about 3 eV too low, and that of an oxide of Al and Ti 1.5 eV too high. So a change in the barrier for electrons between insulators was no better than predicting none.", "caveats": ["By our own rule, a cell is partly crystallised if its cations' strongest Bragg peak is over half a perfect crystal's. Glassy ones have 0.15 to 0.4 of it, and some lie between.", "The hybrid's gaps of these glasses can miss those of real films by about 2 eV either way. Silica's is 9.9 eV against a measured 8.9 (Afanas'ev and Stesmans, 2000), and MgO's barriers on GaN are 2.3 eV for holes and 0.1 for electrons, against a measured 1.2 and 2.8 (Supardan and colleagues, 2019)."], "quench_ps": 13.8, "partly_crystallised": false, "strongest_bragg_peak_of_the_cations": 0.416, "barriers_ev": {"electrons": 1.643, "holes": 1.253}, "r2scan_gap_at_one_k_point_ev": 2.157, "largest_force_left_ev_angstrom": 0.084, "structure_from_learned_potential": {"lattice_angstrom": [[9.567, 5.524, 0.0], [-9.567, 5.524, 0.0], [0.0, 0.0, 46.296]], "sites_fractional": [["Ga", 0.0026, 0.4982, 0.6048], ["Ga", 0.1705, 0.8302, 0.6048], ["Ga", 0.0004, 0.9991, 0.6057], ["Ga", 0.1729, 0.3362, 0.6068], ["Ga", 0.3378, 0.6644, 0.608], ["Ga", 0.3355, 0.1652, 0.5991], ["Ga", 0.5014, 0.5013, 0.6067], ["Ga", 0.6705, 0.8328, 0.6073], ["Ga", 0.5035, 0.9999, 0.6079], ["Ga", 0.6709, 0.3295, 0.6071], ["Ga", 0.833, 0.6624, 0.6036], ["Ga", 0.8338, 0.1632, 0.6057], ["N", 0.1713, 0.6643, 0.5919], ["N", 0.3362, 0.9986, 0.5919], ["N", 0.1687, 0.1669, 0.5923], ["N", 0.3363, 0.4998, 0.5919], ["N", 0.5022, 0.8325, 0.5937], ["N", 0.5041, 0.3336, 0.5932], ["N", 0.6673, 0.6652, 0.5917], ["N", 0.835, 0.9987, 0.5917], ["N", 0.6688, 0.1647, 0.5918], ["N", 0.8345, 0.496, 0.5915], ["N", 0.0028, 0.8323, 0.5919], ["N", 0.0026, 0.3301, 0.5925], ["Ga", 0.1677, 0.6658, 0.5499], ["Ga", 0.3341, 0.9982, 0.5492], ["Ga", 0.1652, 0.167, 0.5494], ["Ga", 0.3336, 0.5005, 0.5502], ["Ga", 0.5003, 0.8329, 0.551], ["Ga", 0.5028, 0.3357, 0.5497], ["Ga", 0.6665, 0.6671, 0.5499], ["Ga", 0.8328, 0.9995, 0.55], ["Ga", 0.667, 0.1663, 0.5502], ["Ga", 0.8336, 0.4991, 0.5496], ["Ga", 0.0004, 0.8333, 0.5498], ["Ga", 0.0001, 0.3326, 0.5502], ["N", 0.0, 0.5, 0.5361], ["N", 0.1667, 0.8333, 0.5361], ["N", 0.0, 0.0, 0.5361], ["N", 0.1667, 0.3333, 0.5361], ["N", 0.3333, 0.6667, 0.5361], ["N", 0.3333, 0.1667, 0.5361], ["N", 0.5, 0.5, 0.5361], ["N", 0.6667, 0.8333, 0.5361], ["N", 0.5, 0.0, 0.5361], ["N", 0.6667, 0.3333, 0.5361], ["N", 0.8333, 0.6667, 0.5361], ["N", 0.8333, 0.1667, 0.5361], ["Ga", 0.0, 0.5, 0.4939], ["Ga", 0.1667, 0.8333, 0.4939], ["Ga", 0.0, 0.0, 0.4939], ["Ga", 0.1667, 0.3333, 0.4939], ["Ga", 0.3333, 0.6667, 0.4939], ["Ga", 0.3333, 0.1667, 0.4939], ["Ga", 0.5, 0.5, 0.4939], ["Ga", 0.6667, 0.8333, 0.4939], ["Ga", 0.5, 0.0, 0.4939], ["Ga", 0.6667, 0.3333, 0.4939], ["Ga", 0.8333, 0.6667, 0.4939], ["Ga", 0.8333, 0.1667, 0.4939], ["N", 0.1667, 0.6667, 0.48], ["N", 0.3333, 1.0, 0.48], ["N", 0.1667, 0.1667, 0.48], ["N", 0.3333, 0.5, 0.48], ["N", 0.5, 0.8333, 0.48], ["N", 0.5, 0.3333, 0.48], ["N", 0.6667, 0.6667, 0.48], ["N", 0.8333, 1.0, 0.48], ["N", 0.6667, 0.1667, 0.48], ["N", 0.8333, 0.5, 0.48], ["N", 0.0, 0.8333, 0.48], ["N", 1.0, 0.3333, 0.48], ["Ga", 0.1667, 0.6667, 0.4378], ["Ga", 0.3333, 1.0, 0.4378], ["Ga", 0.1667, 0.1667, 0.4378], ["Ga", 0.3333, 0.5, 0.4378], ["Ga", 0.5, 0.8333, 0.4378], ["Ga", 0.5, 0.3333, 0.4378], ["Ga", 0.6667, 0.6667, 0.4378], ["Ga", 0.8333, 1.0, 0.4378], ["Ga", 0.6667, 0.1667, 0.4378], ["Ga", 0.8333, 0.5, 0.4378], ["Ga", 0.0, 0.8333, 0.4378], ["Ga", 1.0, 0.3333, 0.4378], ["N", 0.0, 0.5, 0.4239], ["N", 0.1667, 0.8333, 0.4239], ["N", 0.0, 0.0, 0.4239], ["N", 0.1667, 0.3333, 0.4239], ["N", 0.3333, 0.6667, 0.4239], ["N", 0.3333, 0.1667, 0.4239], ["N", 0.5, 0.5, 0.4239], ["N", 0.6667, 0.8333, 0.4239], ["N", 0.5, 0.0, 0.4239], ["N", 0.6667, 0.3333, 0.4239], ["N", 0.8333, 0.6667, 0.4239], ["N", 0.8333, 0.1667, 0.4239], ["Ga", 0.0, 0.5, 0.3817], ["Ga", 0.1667, 0.8333, 0.3817], ["Ga", 0.0, 0.0, 0.3817], ["Ga", 0.1667, 0.3333, 0.3817], ["Ga", 0.3333, 0.6667, 0.3817], ["Ga", 0.3333, 0.1667, 0.3817], ["Ga", 0.5, 0.5, 0.3817], ["Ga", 0.6667, 0.8333, 0.3817], ["Ga", 0.5, 0.0, 0.3817], ["Ga", 0.6667, 0.3333, 0.3817], ["Ga", 0.8333, 0.6667, 0.3817], ["Ga", 0.8333, 0.1667, 0.3817], ["N", 0.1667, 0.6667, 0.3678], ["N", 0.3333, 1.0, 0.3678], ["N", 0.1667, 0.1667, 0.3678], ["N", 0.3333, 0.5, 0.3678], ["N", 0.5, 0.8333, 0.3678], ["N", 0.5, 0.3333, 0.3678], ["N", 0.6667, 0.6667, 0.3678], ["N", 0.8333, 1.0, 0.3678], ["N", 0.6667, 0.1667, 0.3678], ["N", 0.8333, 0.5, 0.3678], ["N", 0.0, 0.8333, 0.3678], ["N", 1.0, 0.3333, 0.3678], ["H", 0.3333, 1.0, 0.3458], ["H", 0.1667, 0.1667, 0.3458], ["H", 0.3333, 0.5, 0.3458], ["H", 0.5, 0.8333, 0.3458], ["H", 0.6667, 0.6667, 0.3458], ["H", 0.6667, 0.1667, 0.3458], ["H", 0.8333, 0.5, 0.3458], ["H", 0.0, 0.8333, 0.3458], ["H", 1.0, 0.3333, 0.3458], ["Ga", 0.9976, 0.5005, 0.0017], ["Ga", 0.1641, 0.8377, 0.0009], ["Ga", 0.9983, 0.0037, 0.9994], ["Ga", 0.1638, 0.3356, 0.9998], ["Ga", 0.3284, 0.6707, 0.0002], ["Ga", 0.331, 0.1693, 0.9997], ["Ga", 0.4977, 0.504, 0.9997], ["Ga", 0.6628, 0.8335, 0.0006], ["Ga", 0.4952, 0.0018, 0.9988], ["Ga", 0.6636, 0.3341, 0.9996], ["Ga", 0.8307, 0.6667, 0.998], ["Ga", 0.8303, 0.17, 0.0009], ["N", 0.1626, 0.6698, 0.0148], ["N", 0.3312, 0.0039, 0.0142], ["N", 0.1653, 0.17, 0.0138], ["N", 0.3305, 0.5026, 0.0135], ["N", 0.4968, 0.8361, 0.0134], ["N", 0.4972, 0.3365, 0.0134], ["N", 0.6658, 0.6673, 0.0135], ["N", 0.8304, 0.002, 0.0138], ["N", 0.6625, 0.1673, 0.0139], ["N", 0.8298, 0.5014, 0.0134], ["N", 0.9942, 0.8344, 0.0129], ["N", 0.9985, 0.3337, 0.0146], ["Ga", 0.1665, 0.6673, 0.0564], ["Ga", 0.3336, 0.0008, 0.056], ["Ga", 0.1667, 0.1671, 0.0559], ["Ga", 0.3331, 0.5002, 0.0558], ["Ga", 0.4996, 0.8341, 0.0557], ["Ga", 0.4996, 0.3337, 0.0557], ["Ga", 0.667, 0.6665, 0.0557], ["Ga", 0.8333, 0.0003, 0.0559], ["Ga", 0.6659, 0.1666, 0.0559], ["Ga", 0.8325, 0.5004, 0.0557], ["Ga", 0.9988, 0.8332, 0.0555], ["Ga", 0.0001, 0.3331, 0.0564], ["N", 0.0, 0.5, 0.0699], ["N", 0.1667, 0.8333, 0.0699], ["N", 0.0, 0.0, 0.0699], ["N", 0.1667, 0.3333, 0.0699], ["N", 0.3333, 0.6667, 0.0699], ["N", 0.3333, 0.1667, 0.0699], ["N", 0.5, 0.5, 0.0699], ["N", 0.6667, 0.8333, 0.0699], ["N", 0.5, 0.0, 0.0699], ["N", 0.6667, 0.3333, 0.0699], ["N", 0.8333, 0.6667, 0.0699], ["N", 0.8333, 0.1667, 0.0699], ["Ga", 0.0, 0.5, 0.1122], ["Ga", 0.1667, 0.8333, 0.1122], ["Ga", 0.0, 0.0, 0.1122], ["Ga", 0.1667, 0.3333, 0.1122], ["Ga", 0.3333, 0.6667, 0.1122], ["Ga", 0.3333, 0.1667, 0.1122], ["Ga", 0.5, 0.5, 0.1122], ["Ga", 0.6667, 0.8333, 0.1122], ["Ga", 0.5, 0.0, 0.1122], ["Ga", 0.6667, 0.3333, 0.1122], ["Ga", 0.8333, 0.6667, 0.1122], ["Ga", 0.8333, 0.1667, 0.1122], ["N", 0.1667, 0.6667, 0.126], ["N", 0.3333, 1.0, 0.126], ["N", 0.1667, 0.1667, 0.126], ["N", 0.3333, 0.5, 0.126], ["N", 0.5, 0.8333, 0.126], ["N", 0.5, 0.3333, 0.126], ["N", 0.6667, 0.6667, 0.126], ["N", 0.8333, 1.0, 0.126], ["N", 0.6667, 0.1667, 0.126], ["N", 0.8333, 0.5, 0.126], ["N", 0.0, 0.8333, 0.126], ["N", 1.0, 0.3333, 0.126], ["Ga", 0.1667, 0.6667, 0.1683], ["Ga", 0.3333, 1.0, 0.1683], ["Ga", 0.1667, 0.1667, 0.1683], ["Ga", 0.3333, 0.5, 0.1683], ["Ga", 0.5, 0.8333, 0.1683], ["Ga", 0.5, 0.3333, 0.1683], ["Ga", 0.6667, 0.6667, 0.1683], ["Ga", 0.8333, 1.0, 0.1683], ["Ga", 0.6667, 0.1667, 0.1683], ["Ga", 0.8333, 0.5, 0.1683], ["Ga", 0.0, 0.8333, 0.1683], ["Ga", 1.0, 0.3333, 0.1683], ["N", 0.0, 0.5, 0.1821], ["N", 0.1667, 0.8333, 0.1821], ["N", 0.0, 0.0, 0.1821], ["N", 0.1667, 0.3333, 0.1821], ["N", 0.3333, 0.6667, 0.1821], ["N", 0.3333, 0.1667, 0.1821], ["N", 0.5, 0.5, 0.1821], ["N", 0.6667, 0.8333, 0.1821], ["N", 0.5, 0.0, 0.1821], ["N", 0.6667, 0.3333, 0.1821], ["N", 0.8333, 0.6667, 0.1821], ["N", 0.8333, 0.1667, 0.1821], ["Ga", 0.0, 0.5, 0.2244], ["Ga", 0.1667, 0.8333, 0.2244], ["Ga", 0.0, 0.0, 0.2244], ["Ga", 0.1667, 0.3333, 0.2244], ["Ga", 0.3333, 0.6667, 0.2244], ["Ga", 0.3333, 0.1667, 0.2244], ["Ga", 0.5, 0.5, 0.2244], ["Ga", 0.6667, 0.8333, 0.2244], ["Ga", 0.5, 0.0, 0.2244], ["Ga", 0.6667, 0.3333, 0.2244], ["Ga", 0.8333, 0.6667, 0.2244], ["Ga", 0.8333, 0.1667, 0.2244], ["N", 0.1667, 0.6667, 0.2382], ["N", 0.3333, 1.0, 0.2382], ["N", 0.1667, 0.1667, 0.2382], ["N", 0.3333, 0.5, 0.2382], ["N", 0.5, 0.8333, 0.2382], ["N", 0.5, 0.3333, 0.2382], ["N", 0.6667, 0.6667, 0.2382], ["N", 0.8333, 1.0, 0.2382], ["N", 0.6667, 0.1667, 0.2382], ["N", 0.8333, 0.5, 0.2382], ["N", 0.0, 0.8333, 0.2382], ["N", 1.0, 0.3333, 0.2382], ["H", 0.3333, 1.0, 0.2603], ["H", 0.1667, 0.1667, 0.2603], ["H", 0.3333, 0.5, 0.2603], ["H", 0.5, 0.8333, 0.2603], ["H", 0.6667, 0.6667, 0.2603], ["H", 0.6667, 0.1667, 0.2603], ["H", 0.8333, 0.5, 0.2603], ["H", 0.0, 0.8333, 0.2603], ["H", 1.0, 0.3333, 0.2603], ["Sc", 0.1727, 0.9819, 0.763], ["Sc", 0.0825, 0.4743, 0.8313], ["O", 0.7473, 0.6289, 0.7495], ["O", 0.3637, 0.0441, 0.7844], ["B", 0.5073, 0.9922, 0.8511], ["Sc", 0.0514, 0.0864, 0.8193], ["O", 0.6337, 0.7957, 0.8021], ["O", 0.6724, 0.8318, 0.9611], ["O", 0.0071, 0.4943, 0.6452], ["O", 0.5007, 0.5151, 0.646], ["Sc", 0.1628, 0.1773, 0.9353], ["O", 0.0085, 0.6728, 0.6895], ["O", 0.1714, 0.845, 0.9613], ["O", 0.9236, 0.8836, 0.8107], ["O", 0.7037, 0.5211, 0.695], ["O", 0.3372, 0.3422, 0.9098], ["Sc", 0.9339, 0.7279, 0.7256], ["O", 0.4144, 0.4743, 0.798], ["O", 0.7671, 0.5005, 0.8508], ["Sc", 0.8328, 0.4862, 0.6707], ["O", 0.1301, 0.8113, 0.8056], ["O", 0.5225, 0.6197, 0.6995], ["O", 0.9885, 0.1621, 0.697], ["O", 0.7094, 0.1503, 0.7837], ["Sc", 0.9916, 0.3481, 0.9364], ["Sc", 0.1672, 0.6552, 0.6669], ["O", 0.6913, 0.3275, 0.6464], ["Sc", 0.0009, 0.8214, 0.6614], ["Sc", 0.7541, 0.8194, 0.8399], ["Sc", 0.9837, 0.9595, 0.8868], ["Sc", 0.7966, 0.5056, 0.7781], ["O", 0.1804, 0.0434, 0.9062], ["O", 0.2286, 0.5755, 0.7941], ["Sc", 0.4116, 0.4945, 0.8751], ["O", 0.1565, 0.1531, 0.7814], ["B", 0.8183, 0.5922, 0.9318], ["O", 0.002, 0.9919, 0.6451], ["Sc", 0.8474, 0.9885, 0.6727], ["O", 0.6463, 0.3235, 0.9601], ["O", 0.443, 0.3479, 0.8556], ["O", 0.9622, 0.9123, 0.7489], ["O", 0.6984, 0.8338, 0.6464], ["O", 0.8143, 0.6573, 0.9573], ["Sc", 0.8244, 0.1481, 0.8842], ["Sc", 0.6635, 0.1519, 0.6698], ["O", 0.768, 0.6328, 0.805], ["O", 0.8299, 0.3108, 0.9085], ["O", 0.8636, 0.0637, 0.7886], ["O", 0.5691, 0.6286, 0.8472], ["B", 0.3397, 0.2443, 0.7229], ["O", 0.9347, 0.6087, 0.9181], ["O", 0.4548, 0.0829, 0.8539], ["O", 0.1687, 0.818, 0.6444], ["O", 0.7667, 0.0433, 0.7433], ["O", 0.6025, 0.1156, 0.727], ["Sc", 0.0052, 0.4187, 0.7249], ["Sc", 0.4368, 0.6453, 0.8157], ["O", 0.1572, 0.4951, 0.6941], ["Sc", 0.3455, 0.4935, 0.6744], ["O", 0.402, 0.8539, 0.8456], ["O", 0.1616, 0.5245, 0.9123], ["O", 0.4912, 0.511, 0.959], ["Sc", 0.2936, 0.9725, 0.8245], ["Sc", 0.325, 0.524, 0.9377], ["Sc", 0.5056, 0.3485, 0.937], ["O", 0.6887, 0.0335, 0.9128], ["O", 0.2674, 0.8205, 0.909], ["Sc", 0.5404, 0.1787, 0.7649], ["O", 0.649, 0.0413, 0.8492], ["Sc", 0.0124, 0.313, 0.6677], ["O", 0.9023, 0.7937, 0.8622], ["Sc", 0.593, 0.462, 0.8268], ["Sc", 0.1196, 0.666, 0.7773], ["O", 0.8369, 0.1554, 0.6464], ["Sc", 0.3552, 0.1725, 0.8779], ["Sc", 0.1378, 0.6723, 0.9396], ["O", 0.4635, 0.2758, 0.7372], ["O", 0.8956, 0.32, 0.8522], ["Sc", 0.3176, 0.9921, 0.9349], ["O", 0.8604, 0.3385, 0.6933], ["O", 0.4854, 0.0176, 0.9592], ["O", 0.4818, 0.1771, 0.9124], ["O", 0.6888, 0.5247, 0.9172], ["O", 0.1309, 0.8025, 0.7454], ["O", 0.0029, 0.0338, 0.9603], ["O", 0.1836, 0.3445, 0.6465], ["Sc", 0.2102, 0.3632, 0.7849], ["O", 0.4742, 0.6362, 0.9075], ["O", 0.3246, 0.1759, 0.9591], ["Sc", 0.026, 0.1225, 0.7371], ["O", 0.351, 0.3526, 0.7064], ["O", 0.3252, 0.647, 0.6478], ["O", 0.8137, 0.8587, 0.911], ["O", 0.9492, 0.537, 0.7475], ["O", 0.5131, 0.029, 0.6461], ["O", 0.8897, 0.0404, 0.8526], ["Sc", 0.5641, 0.4954, 0.7234], ["Sc", 0.2583, 0.6911, 0.8789], ["O", 0.2853, 0.5496, 0.8522], ["O", 0.8276, 0.1804, 0.9605], ["Sc", 0.8739, 0.4745, 0.8807], ["O", 0.691, 0.0102, 0.6952], ["O", 0.6204, 0.3485, 0.7905], ["O", 0.3058, 0.6624, 0.9609], ["O", 0.8683, 0.8261, 0.6917], ["O", 0.1934, 0.0629, 0.8444], ["O", 0.9855, 0.1595, 0.9103], ["Sc", 0.6525, 0.6911, 0.9312], ["B", 0.7751, 0.0849, 0.7719], ["O", 0.962, 0.5348, 0.8044], ["Sc", 0.669, 0.6626, 0.6693], ["Sc", 0.7911, 0.8035, 0.7778], ["Sc", 0.8212, 0.0024, 0.9401], ["O", 0.0762, 0.3208, 0.7501], ["O", 0.0669, 0.2902, 0.8168], ["Sc", 0.9424, 0.6895, 0.8317], ["Sc", 0.6484, 0.1654, 0.9355], ["B", 0.68, 0.0546, 0.7219], ["O", 0.067, 0.6169, 0.8598], ["Sc", 0.8191, 0.1645, 0.8229], ["O", 0.217, 0.1204, 0.7274], ["O", 0.0023, 0.4941, 0.9623], ["O", 0.8342, 0.6525, 0.6437], ["O", 0.1615, 0.3424, 0.9584]]}, "structure_after_r2scan": {"lattice_angstrom": [[9.567, 5.524, 0.0], [-9.567, 5.524, 0.0], [0.0, 0.0, 46.296]], "sites_fractional": [["Ga", 0.003, 0.4982, 0.6052], ["Ga", 0.1708, 0.83, 0.6049], ["Ga", 0.0009, 0.9989, 0.6058], ["Ga", 0.1733, 0.3361, 0.6069], ["Ga", 0.338, 0.6644, 0.6082], ["Ga", 0.3359, 0.1652, 0.5995], ["Ga", 0.5015, 0.5012, 0.6069], ["Ga", 0.6706, 0.8327, 0.6075], ["Ga", 0.504, 0.9999, 0.6079], ["Ga", 0.6713, 0.3295, 0.6072], ["Ga", 0.8334, 0.6623, 0.6039], ["Ga", 0.8341, 0.163, 0.6059], ["N", 0.1715, 0.664, 0.592], ["N", 0.3366, 0.9985, 0.592], ["N", 0.1691, 0.1668, 0.5923], ["N", 0.3368, 0.4998, 0.592], ["N", 0.5027, 0.8324, 0.5937], ["N", 0.5045, 0.3335, 0.5933], ["N", 0.6678, 0.6653, 0.5919], ["N", 0.8355, 0.9986, 0.5919], ["N", 0.6694, 0.1649, 0.5919], ["N", 0.8351, 0.4962, 0.5917], ["N", 0.003, 0.832, 0.592], ["N", 0.003, 0.3303, 0.5926], ["Ga", 0.1678, 0.6658, 0.5501], ["Ga", 0.3342, 0.9983, 0.5494], ["Ga", 0.1653, 0.167, 0.5495], ["Ga", 0.3337, 0.5007, 0.5503], ["Ga", 0.5003, 0.8329, 0.5511], ["Ga", 0.5028, 0.3357, 0.5499], ["Ga", 0.6666, 0.6672, 0.5501], ["Ga", 0.8327, 0.9995, 0.5501], ["Ga", 0.6671, 0.1663, 0.5503], ["Ga", 0.8337, 0.4992, 0.5499], ["Ga", 0.0003, 0.8332, 0.55], ["Ga", 0.0001, 0.3327, 0.5504], ["N", 0.0, 0.5, 0.5361], ["N", 0.1667, 0.8333, 0.5361], ["N", 0.0, 0.0, 0.5361], ["N", 0.1667, 0.3333, 0.5361], ["N", 0.3333, 0.6667, 0.5361], ["N", 0.3333, 0.1667, 0.5361], ["N", 0.5, 0.5, 0.5361], ["N", 0.6667, 0.8333, 0.5361], ["N", 0.5, 0.0, 0.5361], ["N", 0.6667, 0.3333, 0.5361], ["N", 0.8333, 0.6667, 0.5361], ["N", 0.8333, 0.1667, 0.5361], ["Ga", 0.0, 0.5, 0.4939], ["Ga", 0.1667, 0.8333, 0.4939], ["Ga", 0.0, 0.0, 0.4939], ["Ga", 0.1667, 0.3333, 0.4939], ["Ga", 0.3333, 0.6667, 0.4939], ["Ga", 0.3333, 0.1667, 0.4939], ["Ga", 0.5, 0.5, 0.4939], ["Ga", 0.6667, 0.8333, 0.4939], ["Ga", 0.5, 0.0, 0.4939], ["Ga", 0.6667, 0.3333, 0.4939], ["Ga", 0.8333, 0.6667, 0.4939], ["Ga", 0.8333, 0.1667, 0.4939], ["N", 0.1667, 0.6667, 0.48], ["N", 0.3333, 1.0, 0.48], ["N", 0.1667, 0.1667, 0.48], ["N", 0.3333, 0.5, 0.48], ["N", 0.5, 0.8333, 0.48], ["N", 0.5, 0.3333, 0.48], ["N", 0.6667, 0.6667, 0.48], ["N", 0.8333, 1.0, 0.48], ["N", 0.6667, 0.1667, 0.48], ["N", 0.8333, 0.5, 0.48], ["N", 0.0, 0.8333, 0.48], ["N", 1.0, 0.3333, 0.48], ["Ga", 0.1667, 0.6667, 0.4378], ["Ga", 0.3333, 1.0, 0.4378], ["Ga", 0.1667, 0.1667, 0.4378], ["Ga", 0.3333, 0.5, 0.4378], ["Ga", 0.5, 0.8333, 0.4378], ["Ga", 0.5, 0.3333, 0.4378], ["Ga", 0.6667, 0.6667, 0.4378], ["Ga", 0.8333, 1.0, 0.4378], ["Ga", 0.6667, 0.1667, 0.4378], ["Ga", 0.8333, 0.5, 0.4378], ["Ga", 0.0, 0.8333, 0.4378], ["Ga", 1.0, 0.3333, 0.4378], ["N", 0.0, 0.5, 0.4239], ["N", 0.1667, 0.8333, 0.4239], ["N", 0.0, 0.0, 0.4239], ["N", 0.1667, 0.3333, 0.4239], ["N", 0.3333, 0.6667, 0.4239], ["N", 0.3333, 0.1667, 0.4239], ["N", 0.5, 0.5, 0.4239], ["N", 0.6667, 0.8333, 0.4239], ["N", 0.5, 0.0, 0.4239], ["N", 0.6667, 0.3333, 0.4239], ["N", 0.8333, 0.6667, 0.4239], ["N", 0.8333, 0.1667, 0.4239], ["Ga", 0.0, 0.5, 0.3817], ["Ga", 0.1667, 0.8333, 0.3817], ["Ga", 0.0, 0.0, 0.3817], ["Ga", 0.1667, 0.3333, 0.3817], ["Ga", 0.3333, 0.6667, 0.3817], ["Ga", 0.3333, 0.1667, 0.3817], ["Ga", 0.5, 0.5, 0.3817], ["Ga", 0.6667, 0.8333, 0.3817], ["Ga", 0.5, 0.0, 0.3817], ["Ga", 0.6667, 0.3333, 0.3817], ["Ga", 0.8333, 0.6667, 0.3817], ["Ga", 0.8333, 0.1667, 0.3817], ["N", 0.1667, 0.6667, 0.3678], ["N", 0.3333, 1.0, 0.3678], ["N", 0.1667, 0.1667, 0.3678], ["N", 0.3333, 0.5, 0.3678], ["N", 0.5, 0.8333, 0.3678], ["N", 0.5, 0.3333, 0.3678], ["N", 0.6667, 0.6667, 0.3678], ["N", 0.8333, 1.0, 0.3678], ["N", 0.6667, 0.1667, 0.3678], ["N", 0.8333, 0.5, 0.3678], ["N", 0.0, 0.8333, 0.3678], ["N", 1.0, 0.3333, 0.3678], ["H", 0.3333, 1.0, 0.3458], ["H", 0.1667, 0.1667, 0.3458], ["H", 0.3333, 0.5, 0.3458], ["H", 0.5, 0.8333, 0.3458], ["H", 0.6667, 0.6667, 0.3458], ["H", 0.6667, 0.1667, 0.3458], ["H", 0.8333, 0.5, 0.3458], ["H", 0.0, 0.8333, 0.3458], ["H", 1.0, 0.3333, 0.3458], ["Ga", 0.9978, 0.4999, 0.0018], ["Ga", 0.1642, 0.8369, 0.001], ["Ga", 0.9984, 0.0034, 0.9998], ["Ga", 0.1639, 0.335, 0.9999], ["Ga", 0.3285, 0.6699, 0.0003], ["Ga", 0.3309, 0.1687, 0.9998], ["Ga", 0.4978, 0.5033, 0.9999], ["Ga", 0.6632, 0.8327, 0.0008], ["Ga", 0.4953, 0.0013, 0.9989], ["Ga", 0.6636, 0.3335, 0.9997], ["Ga", 0.8309, 0.6658, 0.9982], ["Ga", 0.8302, 0.1693, 0.0011], ["N", 0.1629, 0.6694, 0.0148], ["N", 0.3313, 0.0034, 0.0141], ["N", 0.1656, 0.1698, 0.0139], ["N", 0.3306, 0.5021, 0.0136], ["N", 0.4971, 0.8355, 0.0134], ["N", 0.4974, 0.3359, 0.0135], ["N", 0.6661, 0.6666, 0.0136], ["N", 0.8305, 0.0016, 0.0139], ["N", 0.6627, 0.1669, 0.014], ["N", 0.83, 0.5008, 0.0135], ["N", 0.9945, 0.8339, 0.013], ["N", 0.9986, 0.3331, 0.0146], ["Ga", 0.1665, 0.6672, 0.0564], ["Ga", 0.3336, 0.0008, 0.056], ["Ga", 0.1668, 0.1672, 0.0559], ["Ga", 0.333, 0.5001, 0.0558], ["Ga", 0.4996, 0.8341, 0.0557], ["Ga", 0.4996, 0.3336, 0.0557], ["Ga", 0.667, 0.6664, 0.0558], ["Ga", 0.8332, 0.0003, 0.0559], ["Ga", 0.6658, 0.1665, 0.0559], ["Ga", 0.8325, 0.5003, 0.0558], ["Ga", 0.9987, 0.8331, 0.0555], ["Ga", 0.0002, 0.333, 0.0564], ["N", 0.0, 0.5, 0.0699], ["N", 0.1667, 0.8333, 0.0699], ["N", 0.0, 0.0, 0.0699], ["N", 0.1667, 0.3333, 0.0699], ["N", 0.3333, 0.6667, 0.0699], ["N", 0.3333, 0.1667, 0.0699], ["N", 0.5, 0.5, 0.0699], ["N", 0.6667, 0.8333, 0.0699], ["N", 0.5, 0.0, 0.0699], ["N", 0.6667, 0.3333, 0.0699], ["N", 0.8333, 0.6667, 0.0699], ["N", 0.8333, 0.1667, 0.0699], ["Ga", 0.0, 0.5, 0.1122], ["Ga", 0.1667, 0.8333, 0.1122], ["Ga", 0.0, 0.0, 0.1122], ["Ga", 0.1667, 0.3333, 0.1122], ["Ga", 0.3333, 0.6667, 0.1122], ["Ga", 0.3333, 0.1667, 0.1122], ["Ga", 0.5, 0.5, 0.1122], ["Ga", 0.6667, 0.8333, 0.1122], ["Ga", 0.5, 0.0, 0.1122], ["Ga", 0.6667, 0.3333, 0.1122], ["Ga", 0.8333, 0.6667, 0.1122], ["Ga", 0.8333, 0.1667, 0.1122], ["N", 0.1667, 0.6667, 0.126], ["N", 0.3333, 1.0, 0.126], ["N", 0.1667, 0.1667, 0.126], ["N", 0.3333, 0.5, 0.126], ["N", 0.5, 0.8333, 0.126], ["N", 0.5, 0.3333, 0.126], ["N", 0.6667, 0.6667, 0.126], ["N", 0.8333, 1.0, 0.126], ["N", 0.6667, 0.1667, 0.126], ["N", 0.8333, 0.5, 0.126], ["N", 0.0, 0.8333, 0.126], ["N", 1.0, 0.3333, 0.126], ["Ga", 0.1667, 0.6667, 0.1683], ["Ga", 0.3333, 1.0, 0.1683], ["Ga", 0.1667, 0.1667, 0.1683], ["Ga", 0.3333, 0.5, 0.1683], ["Ga", 0.5, 0.8333, 0.1683], ["Ga", 0.5, 0.3333, 0.1683], ["Ga", 0.6667, 0.6667, 0.1683], ["Ga", 0.8333, 1.0, 0.1683], ["Ga", 0.6667, 0.1667, 0.1683], ["Ga", 0.8333, 0.5, 0.1683], ["Ga", 0.0, 0.8333, 0.1683], ["Ga", 1.0, 0.3333, 0.1683], ["N", 0.0, 0.5, 0.1821], ["N", 0.1667, 0.8333, 0.1821], ["N", 0.0, 0.0, 0.1821], ["N", 0.1667, 0.3333, 0.1821], ["N", 0.3333, 0.6667, 0.1821], ["N", 0.3333, 0.1667, 0.1821], ["N", 0.5, 0.5, 0.1821], ["N", 0.6667, 0.8333, 0.1821], ["N", 0.5, 0.0, 0.1821], ["N", 0.6667, 0.3333, 0.1821], ["N", 0.8333, 0.6667, 0.1821], ["N", 0.8333, 0.1667, 0.1821], ["Ga", 0.0, 0.5, 0.2244], ["Ga", 0.1667, 0.8333, 0.2244], ["Ga", 0.0, 0.0, 0.2244], ["Ga", 0.1667, 0.3333, 0.2244], ["Ga", 0.3333, 0.6667, 0.2244], ["Ga", 0.3333, 0.1667, 0.2244], ["Ga", 0.5, 0.5, 0.2244], ["Ga", 0.6667, 0.8333, 0.2244], ["Ga", 0.5, 0.0, 0.2244], ["Ga", 0.6667, 0.3333, 0.2244], ["Ga", 0.8333, 0.6667, 0.2244], ["Ga", 0.8333, 0.1667, 0.2244], ["N", 0.1667, 0.6667, 0.2382], ["N", 0.3333, 1.0, 0.2382], ["N", 0.1667, 0.1667, 0.2382], ["N", 0.3333, 0.5, 0.2382], ["N", 0.5, 0.8333, 0.2382], ["N", 0.5, 0.3333, 0.2382], ["N", 0.6667, 0.6667, 0.2382], ["N", 0.8333, 1.0, 0.2382], ["N", 0.6667, 0.1667, 0.2382], ["N", 0.8333, 0.5, 0.2382], ["N", 0.0, 0.8333, 0.2382], ["N", 1.0, 0.3333, 0.2382], ["H", 0.3333, 1.0, 0.2603], ["H", 0.1667, 0.1667, 0.2603], ["H", 0.3333, 0.5, 0.2603], ["H", 0.5, 0.8333, 0.2603], ["H", 0.6667, 0.6667, 0.2603], ["H", 0.6667, 0.1667, 0.2603], ["H", 0.8333, 0.5, 0.2603], ["H", 0.0, 0.8333, 0.2603], ["H", 1.0, 0.3333, 0.2603], ["Sc", 0.1717, 0.9851, 0.7626], ["Sc", 0.0808, 0.4714, 0.8316], ["O", 0.7457, 0.6277, 0.7499], ["O", 0.3605, 0.0437, 0.7842], ["B", 0.5051, 0.9913, 0.8512], ["Sc", 0.0488, 0.0856, 0.8197], ["O", 0.6329, 0.7932, 0.8021], ["O", 0.674, 0.83, 0.9614], ["O", 0.0074, 0.4947, 0.6454], ["O", 0.5016, 0.5142, 0.6462], ["Sc", 0.1622, 0.1752, 0.9354], ["O", 0.0097, 0.6735, 0.6898], ["O", 0.171, 0.8421, 0.9615], ["O", 0.9233, 0.8842, 0.8105], ["O", 0.7058, 0.5226, 0.6954], ["O", 0.336, 0.3394, 0.9101], ["Sc", 0.9316, 0.7269, 0.7258], ["O", 0.412, 0.4725, 0.7979], ["O", 0.7639, 0.4955, 0.8512], ["Sc", 0.8333, 0.4868, 0.6708], ["O", 0.1298, 0.8061, 0.8073], ["O", 0.5234, 0.62, 0.6996], ["O", 0.9878, 0.1622, 0.6968], ["O", 0.7071, 0.1511, 0.7839], ["Sc", 0.991, 0.3457, 0.9365], ["Sc", 0.1681, 0.6557, 0.6672], ["O", 0.6914, 0.3277, 0.6464], ["Sc", 0.0027, 0.8225, 0.6619], ["Sc", 0.7537, 0.8155, 0.8398], ["Sc", 0.9838, 0.9562, 0.8867], ["Sc", 0.796, 0.5052, 0.7784], ["O", 0.1799, 0.0409, 0.9065], ["O", 0.2267, 0.5732, 0.7947], ["Sc", 0.4111, 0.4937, 0.8751], ["O", 0.1521, 0.1514, 0.7814], ["B", 0.8175, 0.5882, 0.9322], ["O", 0.0021, 0.9913, 0.6452], ["Sc", 0.8474, 0.9884, 0.6726], ["O", 0.6448, 0.3209, 0.9603], ["O", 0.4415, 0.3466, 0.8558], ["O", 0.9596, 0.9129, 0.7487], ["O", 0.6975, 0.8336, 0.6465], ["O", 0.8138, 0.6534, 0.9577], ["Sc", 0.8235, 0.1444, 0.8843], ["Sc", 0.6631, 0.1522, 0.6699], ["O", 0.7693, 0.6324, 0.8057], ["O", 0.8282, 0.3065, 0.9088], ["O", 0.8604, 0.0639, 0.7891], ["O", 0.5677, 0.6264, 0.8471], ["B", 0.3391, 0.2457, 0.7228], ["O", 0.9335, 0.6033, 0.9186], ["O", 0.4533, 0.0824, 0.8541], ["O", 0.1683, 0.8172, 0.6444], ["O", 0.7732, 0.0539, 0.7431], ["O", 0.6025, 0.117, 0.727], ["Sc", 0.0044, 0.4184, 0.7249], ["Sc", 0.4349, 0.6432, 0.8155], ["O", 0.157, 0.4946, 0.6939], ["Sc", 0.3459, 0.4928, 0.6743], ["O", 0.3994, 0.8533, 0.8459], ["O", 0.1615, 0.5233, 0.9125], ["O", 0.4902, 0.5086, 0.9594], ["Sc", 0.2919, 0.9717, 0.8247], ["Sc", 0.3248, 0.522, 0.9377], ["Sc", 0.5049, 0.3463, 0.937], ["O", 0.688, 0.0299, 0.913], ["O", 0.2655, 0.8181, 0.9092], ["Sc", 0.5379, 0.1786, 0.7652], ["O", 0.6467, 0.0399, 0.8494], ["Sc", 0.0125, 0.3131, 0.6677], ["O", 0.9008, 0.79, 0.8622], ["Sc", 0.5928, 0.4602, 0.8271], ["Sc", 0.1181, 0.6644, 0.7781], ["O", 0.837, 0.1557, 0.6464], ["Sc", 0.3535, 0.1715, 0.8782], ["Sc", 0.1365, 0.6695, 0.9397], ["O", 0.4624, 0.2771, 0.7374], ["O", 0.8943, 0.3173, 0.8527], ["Sc", 0.3164, 0.9895, 0.935], ["O", 0.8601, 0.3383, 0.6932], ["O", 0.4849, 0.0158, 0.9594], ["O", 0.4805, 0.1746, 0.9126], ["O", 0.6882, 0.5218, 0.9176], ["O", 0.1253, 0.8013, 0.7465], ["O", 0.0033, 0.0337, 0.9608], ["O", 0.1835, 0.3438, 0.6464], ["Sc", 0.2079, 0.3616, 0.785], ["O", 0.4755, 0.6327, 0.9078], ["O", 0.324, 0.1746, 0.9593], ["Sc", 0.0231, 0.1226, 0.7372], ["O", 0.3515, 0.3533, 0.706], ["O", 0.325, 0.6467, 0.6478], ["O", 0.8163, 0.8568, 0.9116], ["O", 0.948, 0.5352, 0.7477], ["O", 0.5137, 0.0276, 0.6462], ["O", 0.8872, 0.0362, 0.8529], ["Sc", 0.5644, 0.4953, 0.7237], ["Sc", 0.2559, 0.689, 0.879], ["O", 0.2839, 0.5482, 0.8524], ["O", 0.8269, 0.178, 0.9608], ["Sc", 0.871, 0.4696, 0.881], ["O", 0.6926, 0.012, 0.6954], ["O", 0.6191, 0.3484, 0.7906], ["O", 0.3048, 0.6595, 0.9611], ["O", 0.8671, 0.8258, 0.6917], ["O", 0.1905, 0.0605, 0.8448], ["O", 0.9845, 0.1565, 0.9107], ["Sc", 0.6535, 0.689, 0.9314], ["B", 0.7757, 0.0887, 0.772], ["O", 0.9601, 0.5315, 0.8047], ["Sc", 0.6697, 0.6628, 0.6694], ["Sc", 0.7904, 0.802, 0.7781], ["Sc", 0.8218, 0.0004, 0.9404], ["O", 0.0758, 0.3212, 0.7501], ["O", 0.0647, 0.288, 0.8173], ["Sc", 0.9427, 0.6849, 0.8324], ["Sc", 0.6473, 0.163, 0.9355], ["B", 0.6835, 0.0599, 0.7218], ["O", 0.0632, 0.6123, 0.8604], ["Sc", 0.8155, 0.163, 0.8232], ["O", 0.2162, 0.1223, 0.7273], ["O", 0.0027, 0.4915, 0.9626], ["O", 0.8356, 0.6531, 0.644], ["O", 0.1614, 0.3407, 0.9586]]}, "definitions": "The barrier for holes is the channel's valence edge less the insulator's, and that for electrons is the insulator's conduction edge less the channel's. By our own rule, the glass's valence edge passes over one filled level for every 20 anions, which in oxides usually puts it 0.2 to 0.7 eV under the highest, and with nitrogen can put it further. Its conduction edge passes over up to as many empty levels that are spread over fewer than ten atoms.", "run_times": ["r²SCAN and HSE06 on the channel's crystal (4 atoms): 11 s on 16 vCPUs (Intel Xeon).", "melt, quench and vibrations of the glass with PET-MAD, 6 runs (105 atoms): 1,580 to 1,895 s each on 4 vCPUs (AMD EPYC).", "r²SCAN relaxation of the glass in the DFT code, 6 runs (105 atoms): 182 to 604 s each on 16 vCPUs (AMD EPYC, Intel Xeon).", "levels of the glass in the DFT code, once with HSE06 and twice with dielectric-dependent PBE0, 6 runs (105 atoms): 257 to 541 s each on 16 vCPUs (AMD EPYC, Intel Xeon).", "melt and quench of the insulator on the channel with PET-MAD, 10 runs (292 atoms): 685 to 6,775 s each on 16 vCPUs (AMD EPYC, Intel Xeon).", "r²SCAN relaxation of the stack in the DFT code, 10 runs (382 atoms): 369 to 1,511 s each on 16 vCPUs (AMD EPYC, Intel Xeon)."]}